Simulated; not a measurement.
{"formula": "Cs3Au2Br", "space_group": "Immm", "property": "spin–orbit splittings at the band edges", "method": {"name": "r²SCAN with spin–orbit coupling", "program": "dft", "known_error": "In our tests on 11 semiconductors with no atom heavier than tellurium, r²SCAN's split-off energies were typically 5% under the measured ones (in Carrier and Wei, arXiv:cond-mat/0403409), while its gaps are usually too narrow, and its spin splittings have had only one test against measurement (Sakano et al., arXiv:1205.3005)."}, "notes": ["The bands, and so the gap, were made self-consistent with spin–orbit coupling, with no atom moved.", "The crystal has an inversion, which with time reversal keeps every level twofold, so no band's spins are split.", "Coordinates of k are in the reciprocal axes of the conventional cell.", "The remaining notes are on the crystal's structure and ground state.", "In an intermetallic compound, boride, carbide or silicide of a transition metal, the gap in r²SCAN can be too wide as well as too narrow."], "structure": {"cell": {"a": 5.147, "b": 7.288, "c": 15.505}, "sites": [["Cs", "2a", 0, 0, 0], ["Cs", "4i", 0, 0, 0.334], ["Au", "4j", 0.5, 0, 0.1666], ["Br", "2d", 0.5, 0, 0.5]], "relaxed_in": "r²SCAN", "starting_structure": "a calculated one from the Alexandria database"}, "values": {"r²SCAN_gap_without_the_coupling_eV": 2.93, "r²SCAN_gap_with_the_coupling_eV": 2.88, "valence_top_at": "near k = (0.5, 0.49, 0.47)", "conduction_bottom_at": "near k = (0, 0.53, 0.01)", "valence_spin_splitting_meV": 0, "valence_spin_splitting_coefficient_α_eV_Å": 0, "conduction_spin_splitting_meV": 0, "conduction_spin_splitting_coefficient_α_eV_Å": 0}, "ground_state": {"method": "r²SCAN", "program": "dft", "energy_above_hull_meV_per_atom": 46, "magnetic_order": "none"}, "notes_on_the_results": {"notes": ["Without the coupling, neither edge is a threefold level that lies clear of the other bands, so no split-off energy is given."]}, "run_times": {"this_property": ["r²SCAN+SOC single point with band energies (6 atoms, 48 k-points, with a search for the band edges over many further k-points): 17 s on 16 vCPUs (Intel Xeon)."]}}